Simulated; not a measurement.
{"material": "amorphous Si₉₅Sr₅ oxynitride with 93% N", "nominal_atomic_percent": {"N": 53.1, "O": 4.0, "Si": 40.75, "Sr": 2.14}, "how_its_cells_were_made": "The learned potential PET-MAD-S 1.6 cooled 6 melts of about 98 atoms (starting temperature 3500 to 4300 K) at 78 to 95 K/ps, with its pressure corrected to DFT's, to 45% of their starting temperature, and then to 300 K in a few ps. VASP, in r²SCAN+rVV10 without spin, then relaxed each glass's atoms and volume at 0 K. Springs kept the hot anions from pairing. So fast a quench leaves more disorder than a real glass has, and the composition may really crystallise or unmix.", "cell": "Number 3 of 6. One cell's values scatter about the glass's.", "atoms_in_the_cell": {"N": 52, "O": 4, "Si": 40, "Sr": 2}, "structure": {"method": "A learned potential's quench, last relaxed in r²SCAN+rVV10 by our DFT code.", "cubic_cell_side_angstrom": 10.372, "positions_angstrom": {"N": [[9.3, 5.44, 1.81], [9.19, 4.5, 9.49], [0.21, 3.02, 2.65], [6.16, 10.29, 0.96], [3.35, 10.06, 6.26], [9.46, 1.34, 4.79], [4.55, 7.44, 1.97], [2.63, 2.38, 6.57], [2.92, 0.25, 8.73], [5.37, 2.52, 2.42], [3.32, 7.93, 4.48], [7.01, 8.43, 7.9], [7.41, 7.72, 1.64], [8.59, 6.72, 4.12], [0.77, 3.61, 5.13], [4.45, 7.61, 7.03], [10.0, 1.85, 0.1], [5.58, 3.81, 10.14], [5.8, 9.01, 5.42], [4.13, 10.23, 2.8], [5.33, 3.82, 5.24], [7.94, 3.21, 1.41], [1.94, 8.04, 8.08], [5.62, 6.59, 10.07], [7.58, 2.07, 9.15], [4.94, 2.06, 7.93], [8.9, 10.36, 1.98], [2.42, 2.52, 9.37], [6.89, 0.46, 3.61], [6.74, 3.65, 7.31], [2.61, 5.57, 6.04], [4.73, 1.45, 4.98], [0.8, 9.83, 10.14], [9.27, 2.83, 7.01], [8.91, 0.15, 7.51], [6.75, 6.21, 5.92], [8.49, 9.54, 10.04], [1.14, 4.22, 0.45], [9.05, 9.37, 4.83], [1.99, 1.33, 1.29], [0.69, 7.0, 0.35], [0.62, 7.37, 5.41], [10.02, 8.04, 2.66], [3.09, 5.46, 9.24], [1.78, 6.32, 3.06], [0.99, 4.37, 7.87], [2.01, 1.16, 4.03], [9.81, 7.96, 8.26], [4.82, 5.19, 7.68], [8.52, 4.04, 4.34], [6.91, 1.28, 6.29], [0.8, 9.78, 6.6]], "O": [[9.19, 5.41, 6.62], [3.07, 3.46, 3.6], [2.15, 8.96, 2.26], [6.06, 5.19, 2.03]], "Si": [[3.07, 1.13, 5.42], [6.15, 2.94, 8.78], [9.68, 0.13, 0.43], [1.95, 4.17, 9.29], [8.24, 5.57, 5.26], [8.63, 2.92, 10.19], [1.89, 0.86, 9.97], [8.11, 1.64, 7.51], [6.18, 0.27, 5.14], [0.7, 8.2, 9.45], [1.48, 2.84, 3.81], [2.25, 9.68, 7.48], [1.09, 7.49, 2.07], [9.73, 0.07, 5.99], [9.64, 4.33, 7.79], [9.75, 7.93, 4.35], [6.26, 3.66, 1.4], [10.2, 5.39, 0.35], [8.7, 6.92, 2.43], [3.78, 8.5, 2.9], [9.52, 2.96, 5.32], [4.16, 8.67, 5.73], [1.83, 4.01, 6.39], [0.79, 2.63, 1.11], [0.55, 8.07, 6.96], [4.9, 5.3, 9.38], [5.67, 0.68, 2.35], [2.5, 0.34, 2.59], [3.47, 6.21, 7.47], [3.31, 1.86, 8.09], [2.1, 6.69, 4.7], [5.94, 6.79, 1.32], [4.67, 2.93, 3.95], [9.02, 3.94, 2.65], [5.69, 2.47, 6.36], [7.58, 9.42, 1.14], [5.91, 4.87, 6.48], [8.61, 0.27, 3.65], [8.45, 9.07, 8.38], [6.25, 7.75, 6.62]], "Sr": [[3.35, 5.19, 1.67], [5.08, 8.99, 9.4]]}}, "density": {"method": "The volume that VASP's r²SCAN+rVV10 gave after the learned potential's quench.", "known_error": "It was 4% from the measured density (root mean square) in 45 oxide glasses and dense films.", "g_per_cm3": 3.11}, "thermal_conductivity": {"method": "Calculated by the harmonic theory of Allen and Feldman, in r²SCAN+rVV10 without spin, by our plane-wave PAW DFT code. That relaxed the cell's atoms again at its volume, to 0.003 eV/Å, and found its force constants by perturbation theory, at 500 eV and Γ. They were interpolated to 4×4×4 wavevectors, with the long-ranged forces of the Born charges. A mode's diffusivity sums its couplings to the others by the heat flux, and we gave that sum's delta function a Gaussian's standard deviation of 1.8 meV, which is four spacings of the lower half of the modes. The modes have Bose–Einstein statistics, and the structure is frozen at every temperature. Anharmonicity, the long free paths of sound waves, any electrons' heat and a film's interfaces are left out.", "known_error": "It usually reads low, and it failed its check on films. For about 55 bulk oxide glasses at room temperature, it gave a median 0.8 of the measured value, and 0.65 to 1.1 for eight in ten. About a quarter of those were measured as diffusivities, which we multiplied by our own heat capacities. For 19 oxide and nitride films the median was 0.8 too, but that range was 0.5 to 1.6, and it predicted the changes between one laboratory's films no better than assuming none. In–Zn and In–Ga–Zn oxides read 0.45 to 0.75, and no oxide of Hf or Zr could be checked. Other temperatures are nearly unchecked, and the cold values can be much lower still, as Si₃N₄'s was at 100 K.", "cautions": ["Some of these results are doubtful; see the notes after them."], "at_300_k_w_per_m_k": 1.3, "along_x_y_and_z_at_300_k_w_per_m_k": [1.24, 1.21, 1.46], "by_temperature_w_per_m_k": {"100 K": 0.449, "150 K": 0.749, "200 K": 0.986, "250 K": 1.17, "300 K": 1.3, "400 K": 1.49, "500 K": 1.6, "600 K": 1.67}, "notes_on_the_results": {"cautions": ["In this cell, halving or doubling the Gaussian changes the value at 100 K by 11%."]}}, "dielectric_response": {"method": "Perturbation theory in r²SCAN+rVV10 by our DFT code, on a shifted 2×2×2 mesh, with the ions' part from the harmonic modes at Γ. One soft mode can dominate that part in a cell.", "known_error": "These weren't themselves checked against measurements. In 356 oxide cells both constants were a median 2% above those of a method in VASP, whose static constant erred by about 25% against measured oxides. That one was 1.6 to 1.8 times too high for five of nine films with much La or Zr, and only 0.4 to 0.6 of the four highest measured constants, those of Nb₂O₅, SrTa₂O₆, LaLuO₃ and a bismuth borate.", "electronic_dielectric_constant": 3.97, "static_dielectric_constant": 8.17, "mean_born_charges_e": {"N": -2.43, "O": -2.17, "Si": 3.25, "Sr": 2.56}}, "run_times": ["r²SCAN+rVV10 relaxation, perturbation theory with a field and Allen–Feldman sums in our DFT code (98 atoms): 380 s on 16 vCPUs (AMD EPYC)."]}